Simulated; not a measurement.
{"formula": "Ca2ScO3", "space_group": "Immm", "property": "relaxed structure and formation energy", "method": {"name": "r²SCAN", "program": "dft", "known_error": "On oxides and halides in our tests, it missed measured formation enthalpies by 0.07 eV per atom and volumes by 1% on average. Its competing phases and elements may have used one too. Put on one zero, their energies agreed within 0.13 meV per atom in nine of ten, but about one magnetic run in fifty ended in another state."}, "notes": ["A learned potential took the relaxation's first steps, and DFT finished it. No distortion of lower symmetry was looked for, except any that an order of spins or orbitals brings, so the crystal may be unstable against one.", "The hull is built from a list of measured and predicted phases of these elements, in the same method. Most of those were relaxed by a learned potential and then loosely by DFT, which in a few left the potential's cell as it was.", "In our tests the cohesive energies of 22 transition metals missed by 0.4 eV per atom on average, and a compound carries its elements' errors in proportion.", "The states at the Fermi level are averaged over about 0.1 eV.", "A label such as O1 counts that element's sites, in the structure's order.", "The formation energy is relative to fcc Ca, hcp Sc (ferromagnetic in r²SCAN, unlike the real metal; the moments lower that metal by about 40 meV per Sc atom) and O₂ molecules.", "Our list of phases has no other structure of this formula, so none was compared."], "structure": {"cell": {"a": 3.271, "b": 4.665, "c": 9.931}, "sites": [["Ca", "4i", 0, 0, 0.3322], ["Sc", "2a", 0, 0, 0], ["O", "2d", 0.5, 0, 0.5], ["O", "4j", 0.5, 0, 0.1519]], "relaxed_in": "r²SCAN", "before_relaxation": {"source": "a calculated one from the Alexandria database", "space_group": "Immm", "cell": {"a": 3.299, "b": 4.71, "c": 10.011}, "sites": [["Ca", "4i", 0, 0, 0.3325], ["Sc", "2a", 0, 0, 0], ["O", "2d", 0.5, 0, 0.5], ["O", "4j", 0.5, 0, 0.1518]]}}, "values": {"formation_energy_eV_per_atom": -3.134, "energy_above_hull_meV_per_atom": 92, "cohesive_energy_eV_per_atom": 5.92, "band_gap_eV": 0.0, "states_at_fermi_level_per_eV_per_atom": 0.28, "unenhanced_sommerfeld_coefficient_mJ_per_K2_per_mol_of_atoms": 0.65, "density_g_per_cm3": 3.79, "volume_Å3_per_atom": 12.63, "magnetic_order": "none", "dimensions_of_bonding": 3, "is_polar": false, "nearest_neighbours_Å": {"Sc–O": 2.22, "Ca–O": 2.33}, "neighbours": {"Ca": "6 O (2 at 2.33, 2 at 2.34 and 2 at 2.43 Å) [CaO₆ octahedron, angles 85 to 93°]", "Sc": "6 O (4 at 2.22 and 2 at 2.33 Å) [ScO₆ octahedron, angles 85 to 95°]", "O1": "2 Sc at 2.33 Å and 4 Ca at 2.33 Å", "O2": "2 Sc at 2.22 Å and 4 Ca (2 at 2.34 and 2 at 2.43 Å)"}, "shortest_distances_of_other_pairs_Å": {"Ca–Ca": 3.27, "Sc–Sc": 3.27, "Ca–Sc": 3.3}, "lowest_mixture_of_other_formulas": [{"formula": "CaSc2O4", "space_group": "Pnma", "share_of_atoms": 0.583, "formation_energy_eV_per_atom": -3.692, "structure_is_from": "the Materials Project"}, {"formula": "CaO", "space_group": "Fm-3m", "share_of_atoms": 0.333, "formation_energy_eV_per_atom": -3.219, "structure_is_from": "the Materials Project"}, {"formula": "Ca", "share_of_atoms": 0.083}], "energy_above_that_mixture_meV_per_atom": 92}, "notes_on_the_results": {"notes": ["Through its 6 O, Ca shares edges with 7 Ca and 5 Sc, and corners with 4 Ca (Ca–O–Ca 172 to 180°) and 2 Sc. Through its 6 O, Sc shares edges with 10 Ca and 2 Sc, and corners with 4 Ca and 2 Sc (Sc–O–Sc 180°).", "No lower state came from starting with parallel or opposed spins."]}, "run_times": {"relaxation_and_ground_state": ["The learned potential PET-MAD, first guess at the structure, which DFT may not use (6 atoms): 14 s on 4 vCPUs (AMD EPYC).", "r²SCAN single point, 12 runs: from 4 s (6 atoms, 243 k-points, spin-polarised, light settings) to 31 s (12 atoms, 150 k-points, spin-polarised, light settings) on 4 vCPUs, summing to 1.8 min.", "r²SCAN single point, 2 runs (12 atoms, spin-polarised, light settings): 4 s (240 k-points) and 7 s (200 k-points) on 16 vCPUs.", "r²SCAN relaxation (6 atoms, 480 k-points, 5 steps): 8 s on 4 vCPUs (AMD EPYC 9R45).", "r²SCAN single point with band energies (6 atoms, 560 k-points, bands at 438 k-points): 21 s on 4 vCPUs (Intel Xeon Platinum 8124M).", "Together these used 13 vCPU-minutes."]}}